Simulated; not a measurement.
{"formula": "Rb2Pb2Ge2O7", "space_group": "P-3m1", "property": "refractive index and optical absorption", "method": {"name": "r²SCAN by independent particles, moved to HSE06's gap, without excitons, local fields, phonons or spin–orbit coupling", "program": "dft", "known_error": "In our tests on 54 crystals with direct gaps over 1.2 eV, it missed the refractive index measured below the gap by 3% on average, while Abbe numbers were about a quarter too high, and absorption near the edge was often only half the measured."}, "notes": ["If p, d or f levels of Pb form a band edge, spin–orbit coupling mixes them, which can shrink the spread between polarisations.", "Coordinates of k are in the reciprocal axes of the conventional cell.", "The remaining notes are on the crystal's structure and ground state.", "The gap in r²SCAN is typically 20 to 30% too narrow, by our tests."], "caution": "Some of these results are doubtful; see the notes after them.", "values": {"refractive_index_at_long_wavelengths": 1.87, "electronic_permittivity": 3.5, "refractive_index_at_589_nm": 1.92, "refractive_index_at_589_nm_by_polarisation": {"across c": 1.94, "along c": 1.89}, "birefringence_at_long_wavelengths": 0.036, "birefringence_at_589_nm": 0.049, "abbe_number": 23, "onset_of_direct_absorption_at_1_per_μm_eV": 4.46, "onset_above_band_gap_eV": 0.18, "onset_of_direct_absorption_at_10_per_μm_eV": 4.6, "direct_absorption_at_589_nm_per_μm": 0, "efficiency_of_an_ideal_solar_cell_0.5_μm_thick_by_direct_absorption_percent": 0.0}, "structure": {"cell": {"a": 5.859, "c": 8.13}, "sites": [["Rb", "2d", "1/3", "2/3", 0.4134], ["Pb", "2d", "1/3", "2/3", 0.8822], ["Ge", "2c", 0, 0, 0.2188], ["O", "1a", 0, 0, 0], ["O", "6i", 0.1634, 0.8366, 0.7143]], "relaxed_in": "r²SCAN", "starting_structure": "a calculated one, made by putting other elements into a structure from the Materials Project or the Crystallography Open Database and relaxing it with the learned potential PET-OMat"}, "ground_state": {"method": "r²SCAN", "program": "dft", "energy_above_hull_meV_per_atom": 0, "magnetic_order": "none"}, "notes_on_the_results": {"notes": ["Every transition is moved up by 0.65 eV, which makes the least direct gap 4.46 eV, as in HSE06. The band gap in HSE06 is 4.28 eV, and without phonons nothing is absorbed between the two.", "The transition across r²SCAN's least direct gap, at a point near k = (0.32, 0.32, 0), is allowed: its Kane energy 2|p|²/m is 1.37 eV, as a mean over polarisations (2.0 across c and 0.00 along c). Another strong transition lies only 0.04 eV higher, and isn't counted.", "Some polarisation reaches 1 per μm at 4.46 eV, and at 4.88 eV all of them do, a spread of 0.42 eV. By axis, it is first reached at 4.46 eV across c and 4.88 eV along c.", "Up to 11 eV, the mean ε₂, smoothed by 0.1 eV, has peaks of 3.7 at 5.3 eV, 4.4 at 6.5 eV, 3.2 at 7.4 eV and 2.2 at 8.9 eV.", "Spin–orbit coupling, which is left out, narrows the least direct gap by 0.07 eV, and may move the onsets by as much.", "The onsets share the error of HSE06's gap. In our tests on crystals other than halides to which it gave 4 to 6 eV, HSE06 missed 14 measured band gaps by 0.4 eV on average, nearly always too narrow, and 28 edges of absorption by as much, either way."]}, "run_times": {"this_property": ["HSE06 single point with band energies (13 atoms, 36 k-points, bands at 5 k-points): 46 s on 16 vCPUs (Intel Xeon).", "r²SCAN single point with independent-particle optics (13 atoms, 100 k-points, 106 bands, k·p interpolation between the k-points): 90 s on 4 vCPUs (Intel Xeon).", "r²SCAN single point with independent-particle optics (13 atoms, 100 k-points, 1 k-point for the optics, 26 empty bands): 30 s on 4 vCPUs (Intel Xeon).", "Together these used 20 vCPU-minutes."]}}